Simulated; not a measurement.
{"formula": "CuSnGeTe3", "space_group": "P2_1/m", "property": "electric field gradients and quadrupole couplings", "method": {"name": "r²SCAN+rVV10", "program": "dft", "known_error": "In our tests on 74 crystals, 83 quadrupole couplings of various elements lay typically 10% from the measured ones, and within 25% four times in five, though small ones can be far off."}, "notes": ["The gradients are for atoms at rest. Vzz is the tensor's principal value of largest size. A coupling is the size of eQVzz/h, for the isotope's tabulated quadrupole moment Q (Stone, IAEA, INDC(NDS)-0833, 2021). A site's number counts its element's sites in the structure's order.", "Spin–orbit coupling is left out, which can move the gradients at and beside Sn and Te. In our tests it moved some heavy elements' by next to nothing, and Bi's in Bi₂Se₃ by over half."], "caution": "Some of these results are doubtful; see the notes after them.", "structure": {"cell": {"a": 8.607, "b": 4.212, "c": 9.222, "beta": 103.43}, "sites": [["Cu", "2e", 0.0736, 0.25, 0.0314], ["Sn", "2e", 0.174, 0.25, 0.6909], ["Ge", "2e", 0.6586, 0.25, 0.6443], ["Te", "2e", 0.1075, 0.25, 0.3581], ["Te", "2e", 0.5659, 0.25, 0.3192], ["Te", "2e", 0.758, 0.25, 0.9677]], "relaxed_in": "r²SCAN+rVV10", "starting_structure": "a calculated one from the Alexandria database"}, "values": {"sites": {"Cu": {"Vzz_1e21_V_per_m2": -2.71, "asymmetry": 0.85, "Vzz_axis": "along b", "isotope": "63Cu", "quadrupole_coupling_size_MHz": 14.4, "highest_NQR_line_MHz": 8.02}, "Sn": {"Vzz_1e21_V_per_m2": -4.05, "asymmetry": 0.33}, "Ge": {"Vzz_1e21_V_per_m2": -2.86, "asymmetry": 0.14, "isotope": "73Ge", "quadrupole_coupling_size_MHz": 13.5, "highest_NQR_line_MHz": 2.25}, "Te1": {"Vzz_1e21_V_per_m2": -8.08, "asymmetry": 0.11}, "Te2": {"Vzz_1e21_V_per_m2": -17.8, "asymmetry": 0.4}, "Te3": {"Vzz_1e21_V_per_m2": -15.7, "asymmetry": 0.18}}}, "ground_state": {"method": "r²SCAN+rVV10", "program": "dft", "energy_above_hull_meV_per_atom": 79, "magnetic_order": "none"}, "notes_on_the_results": {"notes": ["By Löwdin's projections, Cu's d orbitals hold 9.76 electrons, and dxy + dx²−y² − (dxz + dyz)/2 − dz² is +0.06, with z along the axis of Vzz. These counts move charge from anions to cations, so they compare only between sites with like neighbours, and to about 0.03 electron. A positive imbalance makes Vzz more positive, but uneven p orbitals, which aren't counted, often outweigh it.", "At Sn, Ge, Te1, Te2 and Te3, a coarser mesh of k-points may change the gradient by up to a quarter, or by 0.04 × 10²¹ V/m² where it is small.", "Where the asymmetry is near 1, Vzz's sign and axis say little."]}, "run_times": {"this_property": ["r²SCAN+rVV10 single point with electric field gradients, 2 runs (12 atoms): 23 s (294 k-points) and 27 s (616 k-points) on 16 vCPUs (Intel Xeon).", "r²SCAN+rVV10 single point (12 atoms, 294 k-points): 29 s on 16 vCPUs (Intel Xeon).", "Together these used 21 vCPU-minutes."]}}